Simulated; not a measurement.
{"formula": "Ga2TeSe4", "space_group": "I4/m", "property": "point defect", "of": {"defect": "interstitial H"}, "method": {"name": "r²SCAN+rVV10 supercell at one k-point, searched from several starting structures in PBEsol, corrected for its size, and set against HSE06's band edges", "program": "VASP 6.6.1, with our DFT code for the band edges and the permittivity, and pydefect 0.10.1 for the correction"}, "notes": ["Charges from +1 to −1 were calculated, in a supercell of 56 atoms whose images lie 12.4 Å apart. There, at one mean-value k-point, away from Γ, VASP relaxed eleven defect structures with PBEsol, and then, with r²SCAN+rVV10, the best at each charge that the defect held. A relaxation stops, often at its first step in the second functional, once it is predicted to gain under 4 meV more in the first or 8 meV in the second, and that gain is counted. One that runs out of steps may have up to 50 meV left. The size correction (after Kumagai and Oba) uses a static permittivity of 10 to 23 by axis.", "H₂ is taken as no richer than at 1000 K and 1 bar, and all else is at 0 K.", "The remaining notes are on the crystal's structure and ground state.", "The gap in r²SCAN+rVV10 is typically 20 to 30% too narrow, by our tests."], "caution": "Some of these results are doubtful; see the notes after them.", "structure": {"cell": {"a": 7.509, "c": 6.402}, "sites": [["Ga", "4d", 0, 0.5, 0.25], ["Te", "2a", 0, 0, 0], ["Se", "8h", 0.1769, 0.3329, 0]], "relaxed_in": "r²SCAN+rVV10", "starting_structure": "a calculated one, made by putting other elements into a structure from the Materials Project or the Crystallography Open Database and relaxing it with the learned potential PET-OMat"}, "values": {"host_band_gap_eV": 2.2, "stable_charges": [1, 0, -1], "transition_levels": [{"charges": "+1/0", "above_valence_band_eV": 1.34, "below_conduction_band_eV": 0.86}, {"charges": "0/-1", "above_valence_band_eV": 1.4, "below_conduction_band_eV": 0.8}], "formation_energy_with_fermi_level_at_valence_band_top_eV": {"+1": 0.36, "0": 1.7, "-1": 3.1}, "formation_energy_with_fermi_level_in_mid_gap_eV": 1.46, "growth_for_these_energies": {"favours_the_defect": "most", "chemical_potentials_from_elements_at_0_K_eV": {"H": -0.71}, "in_equilibrium_with": ["H₂ gas at 1000 K and 1 bar"]}, "unpaired_electrons": {"+1": 0, "0": 1, "-1": 0}, "capture_of_a_carrier": {"charge_before": 0, "captures": "hole", "zero_phonon_line_eV": 1.34, "relaxation_energy_eV": 0.59, "mean_phonon_energy_meV": 16, "huang_rhys_factor": 38.1, "classical_barrier_to_nonradiative_capture_eV": 0.23, "emission_peak_if_radiative_eV": 0.74, "emission_width_at_300_K_eV": 0.42}}, "ground_state": {"method": "r²SCAN+rVV10", "program": "our DFT code", "energy_above_hull_meV_per_atom": 0, "magnetic_order": "none"}, "notes_on_the_results": {"notes": ["Aligned by the mean electrostatic potential, HSE06's valence-band top lies 0.29 eV below r²SCAN+rVV10's, and its conduction-band bottom 0.19 eV above r²SCAN+rVV10's, whose gap is 1.72 eV with the supercell's settings. These values leave out spin–orbit coupling, which hardly changes the ground state's gap. Unless it is said below, a deep level stays put while those edges move, so its depth changes by that edge's shift.", "At a charge of +1, it has 1 Te at 1.69 Å. At a charge of 0, with one unpaired electron and 87% of the atoms' spin on one Te and two Se, it has 1 Te at 1.68 Å. At a charge of −1, it has 1 Te at 1.72 Å and 1 Se at 2.03 Å.", "At a charge of 0 the defect can capture a hole from the valence-band top, which frees 1.34 eV. The atoms then move, by 5.2 amu^½ Å in mass-weighted distance, and give 0.59 eV to phonons, so the emission peaks at 0.74 eV. Of that relaxation, 0.06 eV is the correction for the cell's size, mostly for the ions' polarisation beyond it. The motion and its forces are only those within the cell. By the forces that set off that motion, the phonons' mean energy is 16 meV, and so the Huang–Rhys factor is 38. That makes the band 0.23 eV wide at half its height in the cold, and 0.42 eV at 300 K. The two states' parabolas cross 0.23 eV up, which is the classical barrier to capture without light. Any error in HSE06's gap passes into these energies. Stiff modes rule the phonons' mean energy, so the Huang–Rhys factor is a lower bound. In our tests in GaN, this method's emission peaks were 0.15 to 0.9 eV too low.", "The charge 0 is stable by only 0.03 eV, which is within this method's error, so it may not be stable at all. Only its likeliest places were calculated, so a lower one may have been missed. Only the nearest neighbours are listed, so longer bonds may be left out."], "on_the_method": {"known_error": "This sort of defect wasn't checked systematically, but donors' levels deeper than 0.1 eV were 0.4 eV from measured ones on average, and anion vacancies' 0.6 eV; formation energies were 0.5 eV off for Schottky and Frenkel pairs, nearly all in halides, and a like calculation of neutral oxygen vacancies was 0.8 eV off."}}, "run_times": {"this_property": ["Our DFT code, r²SCAN single point, 2 runs (7 atoms): 6 s (45 k-points) and 11 s (6×6×6 k-mesh) on 4 vCPUs (AMD EPYC).", "Our DFT code, r²SCAN single point with band energies, 3 runs (7 atoms, 45 k-points): from 6 s to 9 s (both of those: bands at 45 k-points) on 4 vCPUs (AMD EPYC), summing to 24 s.", "Our DFT code, HSE06 single point with band energies (7 atoms, 45 k-points, bands at 8 k-points): 3.1 min on 16 vCPUs (Intel Xeon).", "Our DFT code, r²SCAN single point with band energies (7 atoms, 108 k-points, bands at 4 k-points): 7 s on 4 vCPUs (Intel Xeon).", "Our DFT code, r²SCAN DFPT Γ-point phonons, permittivity and Born charges with their ground state (7 atoms, 96 k-points, further k-points of its own for the field's response): 39 s on 16 vCPUs (Intel Xeon).", "pydefect, finite-size charge corrections, 13 runs: 2 to 3 s each on 4 vCPUs (AMD EPYC), summing to 33 s.", "Its runs, timed or not, include those on the perfect crystal, and any on an element, but not those behind its hull of competing phases."]}}